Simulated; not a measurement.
{"formula": "Yb2CdS4", "space_group": "Fd-3m", "property": "relaxed structure and ground state", "method": {"name": "RPBE", "program": "dft", "in_general": "The crystal is relaxed with density functional theory in a plane-wave PAW code, using RPBE, a GGA functional, with spin. DFT starts from a learned potential's guess (PET-MAD or PET-OMat) where that lies near the starting structure, and from the starting structure too where the guess goes far. A few collinear magnetic orders are tried wherever a moment survives, and the relaxation keeps the starting symmetry unless such an order lowers it. All this is at 0 K, for perfectly ordered crystals, without zero-point energy, spin–orbit coupling, a Hubbard U or long-range dispersion forces.", "caveats": ["The ground state's runs didn't search the filling of the open d or f shell, so a state of lower energy, perhaps with a gap, may have been missed."]}, "notes": ["Yb's 4f electrons are in the valence. Functionals often place such levels poorly, and we haven't tested RPBE on them."], "structure": {"origin_choice": 2, "cell": {"a": 11.353}, "sites": [["Yb", "16c", 0, 0, 0], ["Cd", "8b", 0.375, 0.375, 0.375], ["S", "32e", 0.2423, 0.2423, 0.2423]], "relaxed_in": "RPBE", "starting_structure": "a calculated one from the Materials Project", "before_relaxation": {"space_group": "Fd-3m", "origin_choice": 2, "cell": {"a": 11.348}, "sites": [["Yb", "16c", 0, 0, 0], ["Cd", "8b", 0.375, 0.375, 0.375], ["S", "32e", 0.2451, 0.2451, 0.2451]]}}, "values": {"volume_Å3_per_atom": 26.13, "density_g_per_cm3": 5.33, "formation_energy_eV_per_atom": -1.295, "band_gap_eV": 0.0, "magnetic_order": "antiferromagnetic", "net_spin_moment_μB_per_formula_unit": 0.0, "largest_atomic_spin_moment_μB": 0.49}, "notes_on_the_results": {"notes": ["Relaxed Yb₂CdS₄: space group Fd-3m, 14 atoms in the primitive cell, 26.13 Å³ per atom, 5.33 g/cm³", "Neighbours: Yb has 6 S at 2.75 Å [YbS₆ octahedron, angles 86 to 94°]. Cd has 4 S at 2.61 Å [CdS₄ tetrahedron]. S has 1 Cd at 2.61 Å and 3 Yb at 2.75 Å.", "Formation energy: −1.295 eV per atom, from fcc Yb (space group Fm-3m), hcp Cd (space group P6_3/mmc) and orthorhombic S₈ (space group Fddd).", "Magnetism: undecided, since the lowest states are too close to rank with confidence. One has a net moment of 1.4 μB per formula unit, and the results here are for another, which is antiferromagnetic, with no net moment. Spins are opposed in 1/3 of the Yb–Yb pairs at 4.01 Å. The spins form (100) layers 2.8 Å apart, two up and two down. The moments within atomic spheres, whose radii are about 0.4 of each atom's shortest bond and so grow with it, are Yb ±0.49; S ±0.07 and ±0.03 μB. DFT often gives a metal weak moments that the real one lacks, so these may not be real.", "This is the lowest state found from 14 collinear starts. On the structure relaxed from parallel spins, rougher runs with fewer k-points give the states these energies in meV per Yb, by the share of Yb–Yb pairs that are opposed: this order (1/3 at 4.01 Å and 2/3 at 6.95 Å), −2.5; parallel, 0; 2/3 at 4.01 Å and 1/3 at 6.95 Å, +2.0; 2/3 at 4.01 Å and 2/3 at 6.95 Å, +3.5. With the full k-points, and relaxed only where that promised a gain, this state lies 3.8 meV per Yb below parallel spins. Relaxing this order promised next to no gain, so its structure is the one to which the parallel start relaxed. The list leaves out the state without moments, which lies at +16.7.", "Band gap (RPBE): none, so it is a metal. The density of states at the Fermi level, averaged over about 0.1 eV, is 1.45 per eV per atom."]}, "run_times": {"this_calculation": ["RPBE single point, 16 runs (14 atoms): from 6 s (5×5×5 k-mesh, light settings) to 65 s (5×5×5 k-mesh, spin-polarised, light settings) on 4 vCPUs (Intel Xeon), summing to 8.1 min.", "RPBE single point, 3 runs (28 atoms, spin-polarised): from 25 s (54 k-points, light settings) to 1.9 min (108 k-points) on 16 vCPUs, summing to 2.8 min.", "RPBE relaxation (14 atoms, 5×5×5 k-mesh, spin-polarised, 5 steps): 77 s on 16 vCPUs (AMD EPYC).", "RPBE single point with band energies (28 atoms, 108 k-points, bands at 39 k-points, spin-polarised): 4.8 min on 16 vCPUs (Intel Xeon).", "Together these used 2.9 vCPU-hours."]}}